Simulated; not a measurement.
{"title": "A matched pair for the selective deposition of Ru: Ru(EtCp)₂, with EtOH as the inhibitor, on Ru(0001) and on hydroxylated Si₃N₄", "precursor": "Ru(EtCp)₂ [bis(ethylcyclopentadienyl)ruthenium]", "inhibitor": "EtOH [ethanol]", "co-reactant": "H₂ [hydrogen]", "series": ["Selective deposition: Ru(EtCp)₂ [bis(ethylcyclopentadienyl)ruthenium], after each inhibitor, on two surfaces. The first is bare Ru(0001), and the second is β-Si₃N₄(0001) with 6.0 OH and 6.0 NH per nm²", "Selective deposition: Ru(EtCp)₂ [bis(ethylcyclopentadienyl)ruthenium], after EtOH [ethanol], on two surfaces. The first is bare Ru(0001), and the second is each member in turn"], "method": "Plane-wave PAW DFT, on periodic slabs. Learned potentials quenched any glass and proposed the poses and paths, and r²SCAN+rVV10 refined the lowest, so it gives the structures, bond lengths and charges. The other functionals' energies are single points on those structures, with hybrids only where the slab has a gap. A lower pose or path may exist, and only a few sorts of first reaction were searched. On a layer those were up to three sorts at what is left of the surface, and one attack on the inhibitor.", "known_errors": "Such calculations failed our test of whether they predict a measured selectivity. A kinetic rule, which we fixed beforehand, turned their energies into a call of growth on one surface, on the other, or with no selectivity. It was right for 22 of 50 published cases (44%), where always saying “no selectivity” is right for 25. Of the 25 selective cases it got 6 and had 3 backwards, and it called 9 of the other 25 selective. Where all the functionals agreed it was right for 19 of 38. On 24 further cases it got 11, as does that same guess. This tests the slabs, the energies and that rule together, and says nothing of any one energy's accuracy. The simpler comparisons of rates that are given here weren't tested themselves, and neither they nor the methods' agreement should be read as a forecast of whether or where a film grows. Each surface is one small, ideal patch, which is taken to stay as it is. A rate is that of the most reactive site that was found, however scarce, so a face with few such sites can seem as reactive as one with many. Steps, grain boundaries, dirt, later reactions, the precursor's decomposition in the gas and the growth of nuclei are left out, so a ratio of first steps' rates isn't a film's selectivity. This method's transition states missed our check against measurements: r²SCAN+rVV10 put 18 of 19, mostly of small molecules on silicon and metals, lower against the gas than experiments do, and was off by 0.38 eV on average (76% of their mean size, or 3.7 decades in a rate at 250 °C), and rev-vdW-DF2 by 0.30 eV (59%). A second check judged r²SCAN+rVV10's mean errors by pass marks that we fixed beforehand. Its measurements are mostly of small molecules, and its desorptions mostly of weakly bound ones, near 200 K. The 55 free-energy barriers to desorption from metals were 22% off, mostly too high, which passes, but is no better than guessing one value for all (rev-vdW-DF2 was 30% off, mostly too low, and misses). Without Au and Ag r²SCAN+rVV10's error is 32%, which would miss. The 31 on bare oxides and graphite were 18% off, which passes (rev-vdW-DF2 was 29% off, and misses). The 20 prefactors of desorption were 1.5 decades off, mostly too high, which only just passes, but is no better than guessing one value for all. The 16 free-energy barriers to a first reaction on metals were 26% off, mostly too low, which misses (rev-vdW-DF2 was 26% off, mostly too low, and misses). The 14 free-energy barriers to a layer's decomposition on metals were 51% off, mostly too high, which misses, and is no better than guessing one value for all (rev-vdW-DF2 was 50% off, and misses). The worst was four times too high, in a perfect layer that left its fragments no free site, and 3 more layers gave no value. The 10 chances that a precursor reacts at a collision were 4.2 decades off, too high in 8, which misses, and is no better than guessing one value for all (rev-vdW-DF2 was 4.0 decades off, too high in 8, and misses). About half of those references are our estimates from the dose that saturates a face, whereas the calculation is for its best site. The 12 chances that H₂ or CH₄ reacts at a collision with a metal were 1.6 decades off, too high in 12, which passes (rev-vdW-DF2 was 1.0 decades off, too high in 10, and passes). The 43 full layers' densities were 27% off, which misses. On metals the outcome was right for 42 of 43 molecules that react on heating, and 18 of 27 that leave whole, which misses. Another 5 of its slowest cases hadn't ended. No rate was checked for a precursor of Mo, Ru or Hf, on a native oxide, or for any precursor on a layer. The hydroxylated Si₃N₄ slab isn't in its lowest form. The values here count from the slab as it was prepared, unless they say otherwise.", "definitions": "Energies are electronic ones, in eV, with no zero-point term. A binding energy, a top and a reaction energy count from the surface and the molecule apart, and are negative where they lie lower. A reaction's top is its highest saddle, or what stands in for one, and its products may lie higher still. Its barrier is that top above the whole molecule's bound state, as it's given. No barrier was searched between that state and the gas or a path's start, so the desorption barrier is taken as the binding's size. A reaction's values are those of the site where its path was followed, and its product may lie lower at another. A table of the fastest reaction's rates takes each method's own fastest at each temperature. But on a layer each reaction's way in from the gas was followed too, and gives the top where it's the harder step. A layer's loss counts from the intact layer, with any co-reactant apart. It's that of one of the better-held molecules, so a weaker one may go sooner, and the last ones later. A method that has no value for it is given r²SCAN+rVV10's in the fates. Those and the uptakes are a freshly dosed layer's, before any co-reactant. A star marks what is bound to the surface, and ·H a molecule or ligand that has taken up a hydrogen.", "rates": {"about": "Rates are by transition-state theory, from each named method's energies on r²SCAN+rVV10's structures, with a value for each temperature. The spread is the range of the methods' logarithms. rev-vdW-DF2 and optB88-vdW are close kin, so their agreement shows little. Gases are ideal, with their translation, rigid rotation, symmetry number and spin. Calculated vibrations are r²SCAN+rVV10's harmonic ones, of the whole molecule and of the surface's light atoms that it engages. A small imaginary one counts as real, and any under 50 cm⁻¹ is raised to that. Estimated vibrations come from a rule of ours, which turns a gas's rigid motions into soft vibrations and is fitted to calculated ones, so their prefactors are only typical ones. On 919 calculated states, most of them outside that fit, it misses the free energy's thermal part by 12% on average (about 13-fold in a rate at 280 °C), and by far more with bulky ligands, so it's shifted to match a like calculated state where there is one. For a bulky precursor that is bonded or reacting on an insulator's layer, that shift instead comes from fits of ours to how tightly its structure is held, made on about 4,000 calculated states. With each face left out in turn, they miss those states' thermal part by 5% on average (about threefold in a rate at 250 °C). They're less sure in the most crowded states, and at a top that is no saddle. On a conductor's layer the same fits are used, and are less sure, since they were made on insulators. They're corrected there by half of their mean miss on the clean face, for that precursor or else for others. Every site is taken to cover 0.2 nm², to match the calculated one, to ignore its neighbours and to trap each molecule that strikes it while it's empty. Desorption follows from that by detailed balance. “At once” marks a constant over kT/h, about 10¹³ s⁻¹, where this theory fails and no spread is given. A reaction's rate is how fast an unreacted site is converted for good, if that were its only reaction. A product can fall back until its by-product leaves, or until a further step uses it up, which is assumed to take a second. Only the time that a site spends unreacted is counted, so a rate can exceed that step's. A layer's group that leaves as a molecule counts as lost only once it's in the gas. An H atom that splits off an arriving molecule on a metal is assumed not to return. The rate includes the wait for a molecule, so it can't exceed the collisions, and methods that all reach that limit may still differ on the barrier. Tunnelling, other conformers and a weakly bound molecule's free gliding are left out, so the spread isn't the whole error. These are single steps on an ideal face, and not rates of growth.", "celsius": [150, 250, 350], "pressures_Pa": {"precursor": 10, "inhibitor": 100, "co-reactant": 100}}, "surfaces": {"Ru(0001)": {"is": "bare Ru(0001)", "work_function_eV": {"r²SCAN+rVV10": 5.15}}, "hydroxylated Si₃N₄": {"is": "β-Si₃N₄(0001) with 6.0 OH and 6.0 NH per nm²", "note": "The crystal's own narrow channels run straight through the slab, to its held back. Its lowest empty level lies at its back.", "slab's_band_edges_from_the_vacuum_eV": {"r²SCAN+rVV10": {"highest_filled": -6.61, "lowest_empty": -1.92}, "HSE06-D3(BJ)": {"highest_filled": -7.25, "lowest_empty": -2.17}}}}, "precursor_on_the_clean_surfaces": {"Ru(0001)": {"cell": "1.01 nm², 64 atoms before the gas, 3×3 k-points and 510 eV", "doubts": ["Some of these results are doubtful; see the notes after them."], "whole_molecule": {"shortest_distances_Å": {"its Ru to the face's Ru": 2.56, "its C to the face's Ru": 2.14}, "its_most_stretched_bond": "Ru–C, by 114%", "bader_charge_of_the_bound_molecule_e": -0.38, "binding_energy_eV": {"r²SCAN+rVV10": -3.15, "rev-vdW-DF2": -2.7, "optB88-vdW": -2.62, "spread": "0.53 eV (17%)"}, "vibrations": "calculated", "desorption": {"log10_prefactor_per_second_at_250_C": 18.1, "log10_rate_constant_per_second": {"r²SCAN+rVV10": [-20.3, -13.0, -8.0], "rev-vdW-DF2": [-15.0, -8.6, -4.3], "optB88-vdW": [-14.0, -7.9, -3.7], "spread": [6.3, 5.1, 4.3]}}}, "fastest_reaction_by_r²SCAN+rVV10_at_250_C": {"equation": "Ru(EtCp)₂ → C₁₄H₁₇Ru* + H*, by C–H scission", "doubts": ["Its top is the highest structure on the lowest way through all that DFT's search calculated, and may be no true saddle.", "Some of these results are doubtful; see the notes after them."], "sort": "scission of one of its C–H bonds", "lengths_at_its_top_Å": {"C–H, parting": 1.44}, "bader_charge_of_the_gas's_atoms_at_its_end_e": -0.59, "barrier_eV": {"r²SCAN+rVV10": 0.21, "rev-vdW-DF2": 0.18, "optB88-vdW": 0.22, "spread": "0.04 eV (19%)"}, "reaction_energy_eV": {"r²SCAN+rVV10": -3.94, "rev-vdW-DF2": -3.44, "optB88-vdW": -3.31, "spread": "0.63 eV (16%)"}, "vibrations": "calculated", "log10_prefactor_per_second_at_250_C": 13.0, "notes_on_the_results": {"doubts": ["An approximate top stands in for its transition state, so its rate is rough.", "On its path the molecule comes near its periodic image, so the values include that contact."]}}, "log10_rate_of_the_fastest_reaction_per_site_per_second": {"r²SCAN+rVV10": [4.2, 4.1, 4.1], "rev-vdW-DF2": [4.2, 4.1, 4.1], "optB88-vdW": [4.2, 4.1, 4.1], "spread": [0.0, 0.0, 0.0]}, "other_reactions": [{"equation": "Ru(EtCp)₂ → Ru(EtCp)* + EtCp*", "no_result": "DFT followed it, but its top, its product or its rate was unsound, so its values are left out. As calculated it wasn't clearly faster than those that are given, though it might be."}], "notes_on_the_results": {"doubts": ["The bound molecule comes within 2.3 Å of its periodic image, so its energy includes that contact.", "The bound molecule has a bond far longer than in the gas (Ru–C, by 114%), so it's only loosely called whole. Its binding, and the barriers that count from it, are those of a molecule that has already opened or partly come apart."]}}}, "inhibitor_on_the_clean_surfaces": {"Ru(0001)": {"cell": "1.01 nm², 64 atoms before the gas, 3×3 k-points and 540 eV", "whole_molecule": {"shortest_distances_Å": {"its O to the face's Ru": 2.25}, "bader_charge_of_the_bound_molecule_e": 0.02, "binding_energy_eV": {"r²SCAN+rVV10": -1.01, "rev-vdW-DF2": -0.82, "optB88-vdW": -0.85, "spread": "0.19 eV (19%)"}, "vibrations": "calculated", "desorption": {"log10_prefactor_per_second_at_250_C": 16.4, "log10_rate_constant_per_second": {"r²SCAN+rVV10": [5.4, 7.5, 8.9], "rev-vdW-DF2": [7.6, 9.3, 10.5], "optB88-vdW": [7.2, 9.0, 10.2], "spread": [2.2, 1.8, 1.6]}}}, "fastest_reaction_by_r²SCAN+rVV10_at_250_C": {"equation": "EtOH → C₂H₅O* + H*, by C–H scission", "doubts": ["Some of these results are doubtful; see the notes after them."], "sort": "scission of one of its C–H bonds", "lengths_at_its_top_Å": {"C–H, parting": 1.52}, "bader_charge_of_the_gas's_atoms_at_its_end_e": -0.55, "barrier_eV": {"r²SCAN+rVV10": 0.56, "rev-vdW-DF2": 0.59, "optB88-vdW": 0.7, "spread": "0.14 eV (25%)"}, "top_eV": {"r²SCAN+rVV10": -0.45, "rev-vdW-DF2": -0.23, "optB88-vdW": -0.15, "spread": "0.30 eV (67%)"}, "reaction_energy_eV": {"r²SCAN+rVV10": -1.32, "rev-vdW-DF2": -1.01, "optB88-vdW": -0.89, "spread": "0.43 eV (33%)"}, "vibrations": "calculated", "log10_prefactor_per_second_at_250_C": 12.0, "notes_on_the_results": {"doubts": ["By r²SCAN+rVV10 at 250 °C its H could return within a second, so its rate holds only if that H is carried off."]}}, "log10_rate_of_the_fastest_reaction_per_site_per_second": {"r²SCAN+rVV10": [5.5, 5.4, 5.0], "rev-vdW-DF2": [4.8, 4.2, 3.8], "optB88-vdW": [4.6, 4.0, 3.7], "spread": [0.9, 1.4, 1.3]}, "other_reactions": [{"equation": "EtOH → OEt* + H*, by O–H scission", "r²SCAN+rVV10": {"reaction_energy_eV": -1.74}}]}, "hydroxylated Si₃N₄": {"cell": "1.50 nm², 150 atoms before the gas, 1×1 k-points and 540 eV", "whole_molecule": {"shortest_distances_Å": {"its O to the face's H": 1.71, "its H to the face's O": 1.89}, "bader_charge_of_the_bound_molecule_e": 0.04, "binding_energy_eV": {"r²SCAN+rVV10": -0.79, "rev-vdW-DF2": -0.73, "optB88-vdW": -0.83, "HSE06-D3(BJ)": -0.74, "ωB97M-V": -0.76, "spread": "0.10 eV (13%)"}, "vibrations": "calculated", "desorption": {"log10_prefactor_per_second_at_250_C": 16.7, "log10_rate_constant_per_second": {"r²SCAN+rVV10": [8.6, 10.1, 11.2], "rev-vdW-DF2": [9.3, 10.7, 11.7], "optB88-vdW": [8.1, 9.7, 10.9], "HSE06-D3(BJ)": [9.1, 10.6, 11.5], "ωB97M-V": [8.9, 10.4, 11.4], "spread": [1.2, 1.0, 0.8]}}}, "fastest_reaction_by_r²SCAN+rVV10_at_250_C": {"equation": "OH* + EtOH → OEt* + H₂O", "sort": "condensation of its O–H with the face's O–H group", "lengths_at_its_top_Å": {"O–H, parting": 1.15, "Si–O, parting": 1.91, "H–O, forming": 1.24, "Si–O, forming": 1.95}, "barrier_eV": {"r²SCAN+rVV10": 2.2, "rev-vdW-DF2": 2.1, "optB88-vdW": 2.17, "HSE06-D3(BJ)": 2.24, "ωB97M-V": 2.29, "spread": "0.19 eV (9%)"}, "top_eV": {"r²SCAN+rVV10": 1.41, "rev-vdW-DF2": 1.37, "optB88-vdW": 1.34, "HSE06-D3(BJ)": 1.5, "ωB97M-V": 1.53, "spread": "0.19 eV (13%)"}, "reaction_energy_with_the_by_product_in_the_gas_eV": {"r²SCAN+rVV10": -0.08, "rev-vdW-DF2": -0.08, "optB88-vdW": -0.16, "HSE06-D3(BJ)": -0.11, "ωB97M-V": -0.15, "spread": "0.08 eV"}, "desorption_barrier_of_the_by_product_eV": {"r²SCAN+rVV10": 0.55, "rev-vdW-DF2": 0.45, "optB88-vdW": 0.51, "HSE06-D3(BJ)": 0.46, "ωB97M-V": 0.52, "spread": "0.10 eV (18%)"}, "vibrations": "calculated", "log10_prefactor_per_second_at_250_C": 12.0}, "log10_rate_of_the_fastest_reaction_per_site_per_second": {"r²SCAN+rVV10": [-16.0, -12.8, -10.7], "rev-vdW-DF2": [-15.5, -12.5, -10.4], "optB88-vdW": [-15.1, -12.1, -10.1], "HSE06-D3(BJ)": [-17.0, -13.7, -11.4], "ωB97M-V": [-17.5, -14.0, -11.7], "spread": [2.4, 1.9, 1.6]}, "other_reactions": [{"equation": "EtOH → OEt* + H*, by O–H scission, opening one of the face's Si–N bonds", "r²SCAN+rVV10": {"reaction_energy_eV": 0.31}, "notes_on_the_results": {"doubts": ["At 250 °C its product mostly falls back."]}}]}}, "inhibitor_layers": {"Ru(0001)": {"form": "a layer of C₂H₅O from EtOH, held by O–Ru bonds (EtOH → C₂H₅O* + ½ H₂)", "molecules_in_the_cell": 9, "molecules_per_nm2": 5.7, "height_Å": 4.6, "bonds_to_the_face": {"O–Ru": {"for_each_molecule": 2.6, "mean_Å": 2.17}}, "share_of_the_face_hidden_from_above": 0.93, "widest_opening_from_above_Å": 1.1, "widest_opening_with_one_missing_Å": 1.6, "energy_of_adding_the_first_eV": {"r²SCAN+rVV10": -1.15, "rev-vdW-DF2": -1.01, "optB88-vdW": -1.08, "spread": "0.14 eV (12%)"}, "loss_by_heat": {"equation": "C₂H₅O* → C₂H₄O + H*", "doubts": ["Some of these results are doubtful; see the notes after them."], "top_eV": {"r²SCAN+rVV10": 0.62, "rev-vdW-DF2": 0.59, "optB88-vdW": 0.67, "spread": "0.08 eV (13%)"}, "note": "In r²SCAN+rVV10 its top is crossed far faster than this, and the rate is set by the escape of what leaves.", "reaction_energy_with_the_by_product_adsorbed_eV": {"r²SCAN+rVV10": -0.02, "rev-vdW-DF2": -0.02, "optB88-vdW": 0.07, "spread": "0.09 eV"}, "reaction_energy_with_the_by_product_in_the_gas_eV": {"r²SCAN+rVV10": 1.34, "rev-vdW-DF2": 1.13, "optB88-vdW": 1.29, "spread": "0.21 eV (16%)"}, "vibrations": "calculated", "log10_rate_per_molecule_per_second": {"r²SCAN+rVV10": [3.2, 6.1, 8.0], "rev-vdW-DF2": [5.7, 8.0, 9.2], "optB88-vdW": [4.8, 7.2, 8.6], "spread": [2.5, 1.9, 1.2]}, "notes_on_the_results": {"doubts": ["The layer is crowded, in that its weakest molecule gains 0.6 eV less than a lone one in r²SCAN+rVV10. Any one molecule's loss can relieve that, so a fast loss may only thin the layer."]}}}, "hydroxylated Si₃N₄": {"no_layer": "No layer was built, since by r²SCAN+rVV10 the whole molecule leaves within a second even at 100 °C, and no reaction that was found would leave a lasting product within an hour at 1 kPa and up to 400 °C."}}, "precursor_on_a_full_layer": {"Ru(0001)": {"note": "These take the layer as given, though r²SCAN+rVV10 doesn't show it to stay at 150 or 250 or 350 °C.", "not_searched": ["The clean face's reaction Ru(EtCp)₂ → Ru(EtCp)* + EtCp* wasn't searched here."], "whole_molecule": {"shortest_distances_Å": {"its Ru to an inhibitor's H": 2.95}, "height_of_its_Ru_above_the_undisturbed_layer's_highest_heavy_atom_Å": 3.2, "bader_charge_of_the_bound_molecule_e": 0.02, "binding_energy_eV": {"r²SCAN+rVV10": -0.65, "rev-vdW-DF2": -0.55, "optB88-vdW": -0.86, "spread": "0.31 eV (48%)"}, "vibrations": "estimated", "desorption": {"log10_prefactor_per_second_at_250_C": 18.2, "log10_rate_constant_per_second": {"r²SCAN+rVV10": [11.8, 13.0, "at once"], "rev-vdW-DF2": ["at once", "at once", "at once"], "optB88-vdW": [9.3, 11.0, 12.2]}}}, "fastest_reaction_by_r²SCAN+rVV10_at_250_C": {"equation": "Ru(EtCp)₂ → C₁₄H₁₇Ru* + H*, by C–H scission", "doubts": ["Some of these results are doubtful; see the notes after them."], "sort": "scission of one of its C–H bonds", "lengths_at_its_top_Å": {"C–H, parting": 1.53}, "barrier_eV": {"r²SCAN+rVV10": 1.59, "rev-vdW-DF2": 1.65, "optB88-vdW": 1.74, "spread": "0.15 eV (9%)"}, "top_eV": {"r²SCAN+rVV10": 0.94, "rev-vdW-DF2": 1.09, "optB88-vdW": 0.88, "spread": "0.21 eV (22%)"}, "reaction_energy_eV": {"r²SCAN+rVV10": -0.08, "rev-vdW-DF2": 0.24, "optB88-vdW": 0.04, "spread": "0.32 eV"}, "vibrations": "estimated", "log10_prefactor_per_second_at_250_C": 12.7, "notes_on_the_results": {"doubts": ["By r²SCAN+rVV10 at 250 °C its H could return within a second, so its rate holds only if that H is carried off.", "The search moved inhibitors by up to 2.7 Å across the face, and the energies include that. No barrier to those moves was calculated, so the layer may block more than this shows."]}}, "log10_rate_of_the_fastest_reaction_per_site_per_second": {"r²SCAN+rVV10": [-11.4, -9.6, -8.3], "rev-vdW-DF2": [-13.3, -11.1, -9.6], "optB88-vdW": [-10.8, -9.1, -7.8], "spread": [2.5, 2.0, 1.8]}}}, "precursor_on_a_layer_with_one_molecule_missing": {"Ru(0001)": {"note": "These take the layer as given, though r²SCAN+rVV10 doesn't show it to stay at 150 or 250 or 350 °C.", "not_searched": ["The clean face's reaction Ru(EtCp)₂ → Ru(EtCp)* + EtCp* wasn't searched here."], "whole_molecule": {"shortest_distances_Å": {"its H to an inhibitor's H": 2.19}, "height_of_its_Ru_above_the_undisturbed_layer's_highest_heavy_atom_Å": 3.4, "bader_charge_of_the_bound_molecule_e": 0.01, "binding_energy_eV": {"r²SCAN+rVV10": -0.71, "rev-vdW-DF2": -0.61, "optB88-vdW": -0.88, "spread": "0.27 eV (38%)"}, "vibrations": "estimated", "desorption": {"log10_prefactor_per_second_at_250_C": 18.2, "log10_rate_constant_per_second": {"r²SCAN+rVV10": [11.1, 12.5, "at once"], "rev-vdW-DF2": [12.4, "at once", "at once"], "optB88-vdW": [9.1, 10.9, 12.1], "spread": [3.3, null, null]}}}, "fastest_reaction_by_r²SCAN+rVV10_at_250_C": {"equation": "Ru(EtCp)₂ → C₁₄H₁₇Ru* + H*, by C–H scission", "doubts": ["Some of these results are doubtful; see the notes after them."], "sort": "scission of one of its C–H bonds", "lengths_at_its_top_Å": {"C–H, parting": 1.52}, "barrier_eV": {"r²SCAN+rVV10": 0.86, "rev-vdW-DF2": 1.2, "optB88-vdW": 1.22, "spread": "0.36 eV (42%)"}, "top_eV": {"r²SCAN+rVV10": 0.15, "rev-vdW-DF2": 0.6, "optB88-vdW": 0.35, "spread": "0.45 eV (300%)"}, "reaction_energy_eV": {"r²SCAN+rVV10": -0.28, "rev-vdW-DF2": 0.2, "optB88-vdW": -0.06, "spread": "0.48 eV (171%)"}, "vibrations": "estimated", "log10_prefactor_per_second_at_250_C": 12.3, "notes_on_the_results": {"doubts": ["By r²SCAN+rVV10 at 250 °C its H could return within a second, so its rate holds only if that H is carried off.", "Its saddle wasn't followed down to the reactants and the products.", "The search moved inhibitors by up to 1.6 Å across the face, and the energies include that. No barrier to those moves was calculated, so the layer may block more than this shows."]}}, "log10_rate_of_the_fastest_reaction_per_site_per_second": {"r²SCAN+rVV10": [-2.5, -2.4, -2.3], "rev-vdW-DF2": [-7.8, -6.7, -6.0], "optB88-vdW": [-4.9, -4.3, -3.9], "spread": [5.3, 4.3, 3.7]}}}, "comparison": {"about": "These are calculated steps on ideal slabs, and no forecast of whether or where a film grows, even where the methods agree. A rule that we built on such steps called 22 of 50 published cases of selective deposition rightly (44%), where always saying “no selectivity” gets 25. What follows comes from the same states as the rates above. The precursor's uptake is how often an empty site gains it for at least a second. Where the bound molecule stays that long, every collision is assumed to count, less any that a calculated saddle before that state turns back. Otherwise it's the collisions times the chance of its likeliest reaction that leaves its central atom there. It has a range where a product can fall back or carry that atom off, or where the whole molecule, if it ignored its neighbours, would fill most sites but leaves within a second, as the further step that uses that state up takes a second or no time. Where r²SCAN+rVV10 has a by-product leave within that second, its calculated exit is the further step, and gives no range. By our own criterion the inhibitor stays where a lone molecule takes the layer's form within 100 s at 100 Pa, and then can't return to the gas within a second. A form that loses an H to a metal, or an acidic one to a bare metallic nitride's N or a metal's adsorbed O (whose hop to the metal is assumed), stays instead unless it's over 0.2 eV uphill in free energy, with that H adsorbed or gone as H₂ at 0.1 Pa, and always where we lack the H's energy. The layer is then taken to be complete, unless heat removes one of its molecules, or takes one over the top of a scission on a metal (other than a β hydrogen's), within a second, which may only thin it, and the precursor then has no rate. Nor has it where a form that wouldn't last crosses such a top, or loses one of two fragments other than H, sooner than it returns to the gas. Otherwise, where no form stays the surface is taken to be clean, though a few molecules may still break there, and where only another form does, whose layer wasn't calculated, the precursor has no rate. A layer is full by our own cut-off on what a further molecule gains, and a missing molecule's site is as it was before the inhibitor came. Further bonds, cross-links and reactions of a molecule's leftover ligands are left out, and only a few sorts of loss were searched. A form that has given off a by-product is assumed not to return, though on a hydroxylated oxide it might, by taking a neighbouring OH's proton.", "the_inhibitor's_fate": {"Ru(0001)": {"r²SCAN+rVV10": ["thins or decomposes", "thins or decomposes", "thins or decomposes"], "rev-vdW-DF2": ["thins or decomposes", "thins or decomposes", "thins or decomposes"], "optB88-vdW": ["thins or decomposes", "thins or decomposes", "thins or decomposes"]}, "hydroxylated Si₃N₄": {"r²SCAN+rVV10": ["reacts too slowly to stay", "reacts too slowly to stay", "reacts too slowly to stay"], "rev-vdW-DF2": ["reacts too slowly to stay", "reacts too slowly to stay", "reacts too slowly to stay"], "optB88-vdW": ["reacts too slowly to stay", "reacts too slowly to stay", "reacts too slowly to stay"], "HSE06-D3(BJ)": ["reacts too slowly to stay", "reacts too slowly to stay", "reacts too slowly to stay"], "ωB97M-V": ["reacts too slowly to stay", "reacts too slowly to stay", "reacts too slowly to stay"]}}, "log10_of_the_precursor's_uptake_on_Ru(0001)_over_that_on_hydroxylated Si₃N₄": {"without the inhibitor": {"r²SCAN+rVV10": [23.1, 18.5, 15.3], "rev-vdW-DF2": [22.0, 17.6, 14.6], "optB88-vdW": [19.1, 15.2, 12.5], "spread": [4.0, 3.3, 2.8]}}, "at_250_C": {"the inhibitor": "By r²SCAN+rVV10, on Ru(0001) the inhibitor thins or decomposes, and on hydroxylated Si₃N₄ it reacts too slowly to stay. On Ru(0001) the layer's form lasts only if the H that it loses is carried off. On Ru(0001) heat removes a better-held molecule of the layer in about 10^-6 s (C₂H₅O* → C₂H₄O + H*, +1.3 eV). What that leaves can differ from the calculated gap.", "without the inhibitor": "By r²SCAN+rVV10, on Ru(0001) the precursor binds by 3.2 eV and stays, and is assumed to be taken up at every collision, which is an upper limit, as any barrier on its way in is left out. On Ru(0001) its bound state already has a bond far longer than in the gas, and so is partly reacted. On hydroxylated Si₃N₄ the precursor is taken up by reacting (O–H* + Ru(EtCp)₂ → O–Ru(EtCp)* + EtCpH), at under 10^-10 s⁻¹. On hydroxylated Si₃N₄ that reaction may have an easier way than the one that is given, so the rate may be too low. Its calculated uptake is at least tenfold faster on Ru(0001) by all 3 methods."}}}